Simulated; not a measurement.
{"formula": "Gd1.25Y0.75WO6", "space_group": "P2_12_12_1", "property": "random alloy", "of": {"alloy": "(Gd1-xYx)2WO6", "x": 0.375}, "method": {"name": "r²SCAN on a special quasirandom cell of 72 atoms, at 0 K and without the entropy of mixing; the gap is HSE06's without spin–orbit coupling, from that cell's highest filled level to its lowest empty one", "program": "The DFT code, and icet 4.0 for the arrangement"}, "notes": ["The gap is that of one small arrangement, whose outermost levels may lie on a few atoms, so it can differ in a larger cell.", "r²SCAN can choose the wrong magnetic order for an end member, or give one to a crystal that really has none.", "The distances are means over each shared site's 7 nearest atoms.", "Y is spread evenly over 2 kinds of site, though real atoms may prefer one."], "values": {"band_gap_eV": 4.96, "mixing_energy_meV_per_atom": 0.9, "interaction_parameter_eV_per_shared_site": 0.018, "formation_energy_eV_per_atom": -3.263, "net_spin_moment_μB_per_atom": 0.0, "mean_sizes_of_spin_moments_in_atomic_spheres_μB": {"Gd": 6.86}, "density_g_per_cm3": 7.54, "volume_Å3_per_atom": 13.28, "volume_above_vegards_law_percent": 0.0, "mean_nearest_neighbour_distances_Å": {"Gd–O": 2.37, "Y–O": 2.34}}, "structure": {"cell": {"a": 5.261, "b": 9.113, "c": 9.973}, "sites": [[{"Gd": 0.625, "Y": 0.375}, "4a", 0.0211, 0.1034, 0.4652], [{"Gd": 0.625, "Y": 0.375}, "4a", 0.0352, 0.2194, 0.8714], ["W", "4a", 0.0401, 0.4953, 0.3477], ["O", "4a", 0.0789, 0.8455, 0.0295], ["O", "4a", 0.1736, 0.9521, 0.294], ["O", "4a", 0.1854, 0.6368, 0.8198], ["O", "4a", 0.1911, 0.6386, 0.2373], ["O", "4a", 0.2276, 0.1123, 0.0673], ["O", "4a", 0.2489, 0.5898, 0.4926]], "relaxed_in": "r²SCAN", "starting_structure": "one between the relaxed Gd2WO6 and Y2WO6, both begun in the structure of Gd2WO6, which is a calculated one from the Materials Project"}, "ground_state": {"method": "r²SCAN", "program": "dft", "energy_above_hull_meV_per_atom": 12}, "notes_on_the_results": {"notes": ["Among measured and predicted phases the hull is of Gd2WO6 (P2/c) and Y2WO6 (P2/c), and lies 11 meV per atom below the end members in this structure, from which the mixing energy is taken.", "The cell's spins were started in the antiferromagnetic order that was found for Gd2WO6. No other start was tried, so a lower state may exist, and a real alloy's spins may be disordered. The mixing energy is taken from each end member's own lowest state, which for Y2WO6 has no moments.", "The search for the arrangement kept half of the Y atoms on the sites of each direction of spin, as a random alloy has them on average. The cell is partly ordered, since its pairs' correlations miss a random alloy's by up to 0.94, so its mixing energy may differ from a random alloy's.", "The structure is the supercell's average, in Gd2WO6's symmetry, and the atoms lie up to 0.04 Å from its sites. A learned potential took the relaxation's first steps, and DFT finished it.", "The formation energy is relative to hcp Y (ferromagnetic in r²SCAN, unlike the real metal; the moments lower that metal by about 40 meV per Y atom), ferromagnetic hcp Gd, bcc W and O₂ molecules."], "on_the_method": {"known_error": "In our tests on 35 oxides of early transition metals to which it gave over 4 eV, HSE06's gap was always wider than the measured one, mostly an edge of absorption, by 1.0 eV on average."}}, "run_times": {"this_property": ["The learned potential PET-OMat, first guess at the structure, which DFT may not use (36 atoms): 9 s on 4 vCPUs (AMD EPYC).", "r²SCAN single point, 52 runs (spin-polarised): from 15 s (36 atoms, 24 k-points) to 15 min (72 atoms, 4×4×4 k-mesh) on 16 vCPUs, summing to 40 min.", "r²SCAN relaxation, 2 runs (spin-polarised): 44 s (36 atoms, 24 k-points, 7 steps) and 5.5 min (72 atoms, 18 k-points, 6 steps) on 16 vCPUs.", "r²SCAN single point with band energies, 6 runs (spin-polarised): from 22 s (36 atoms, 16 k-points, bands at 18 k-points) to 12 min (72 atoms, 4×4×4 k-mesh, bands at 36 k-points) on 16 vCPUs, summing to 29 min.", "r²SCAN+SOC single point with band energies (36 atoms, 16 k-points, bands at 18 k-points): 13 min on 16 vCPUs (AMD EPYC).", "The learned potential PET-MAD, first guess at the structure, which DFT may not use (36 atoms): 14 s on 4 vCPUs (AMD EPYC).", "r²SCAN single point, 2 runs (36 atoms): 16 s (24 k-points, spin-polarised) and 23 s (90 k-points) on 16 vCPUs (AMD EPYC).", "r²SCAN relaxation (36 atoms, 24 k-points, 6 steps): 18 s on 16 vCPUs (AMD EPYC).", "r²SCAN single point with band energies, 2 runs (36 atoms, 24 k-points): 22 s (bands at 24 k-points) and 39 s (bands at 59 k-points) on 16 vCPUs (AMD EPYC).", "The learned potential PET-OMat, relaxations of the shaken end members, with the choice of their supercell (72 atoms): 45 s on 4 vCPUs (AMD EPYC).", "icet and the learned potential PET-OMat, search for a special quasirandom structure, and its relaxation to start DFT from, 2 runs (72 atoms): 51 to 52 s each on 4 vCPUs (AMD EPYC).", "HSE06 single point with band energies (72 atoms, 8 k-points, bands at 1 k-point, spin-polarised): 9.2 min on 32 vCPUs (Intel Xeon).", "Together these used 29 vCPU-hours.", "Of these, the runs added for a random alloy's supercell (methods run: a learned potential, r²SCAN, HSE06) used 25 vCPU-hours.", "A calculation may also rest on runs that weren't added for it.", "Its runs, timed or not, include those on its pure end members."]}}